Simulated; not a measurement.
{"formula": "LiCdPS4", "space_group": "I-4", "property": "Bader charges", "method": {"name": "r²SCAN, with Bader's analysis of the density", "program": "our DFT code", "known_error": "In our tests on over 100 crystals, our DFT code's and VASP's mean charges of an element differed by 0.01 e in the median, and by about 0.3 e at most, in perchlorates, where our DFT code's match a calculation with all the electrons."}, "notes": ["A Bader charge is not an oxidation state: in a salt it's usually smaller, and in an alloy it also counts how the atoms share the space.", "Our own script averages the atoms' charges, and gives any maximum of the density on a bond between two like atoms of a non-metal or metalloid to those atoms.", "The remaining notes are on the crystal's structure and ground state.", "The gap in r²SCAN is typically 20 to 30% too narrow, by our tests."], "values": {"mean_charges_e": {"Li": 0.89, "Cd": 0.98, "P": 1.61, "S": -0.87}, "mean_basin_volumes_Å3": {"Li": 3.7, "Cd": 20.1, "P": 10.3, "S": 32.2}}, "structure": {"cell": {"a": 6.003, "c": 9.154}, "sites": [["Li", "2a", 0, 0, 0], ["Cd", "2b", 0, 0, 0.5], ["P", "2c", 0, 0.5, 0.25], ["S", "8g", 0.2, 0.2839, 0.1367]], "relaxed_in": "r²SCAN", "starting_structure": "a calculated one, made by putting other elements into a structure from the Materials Project or the Crystallography Open Database and relaxing it with the learned potential PET-OMat"}, "ground_state": {"method": "r²SCAN", "program": "our DFT code", "energy_above_hull_meV_per_atom": 0, "magnetic_order": "none"}, "run_times": {"this_property": ["Our DFT code, r²SCAN single point with Bader charges (7 atoms, 6×6×6 k-mesh): 13 s on 4 vCPUs (Intel Xeon)."]}}